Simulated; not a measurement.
{"formula": "La4CNCl2", "space_group": "P2/m", "property": "relaxed structure and formation energy", "method": {"name": "r²SCAN", "program": "dft", "known_error": "On compounds other than oxides and halides in our tests, it missed measured formation enthalpies by 0.06 eV per atom and volumes by 1.6% on average. Its competing phases and elements may have used any of our builds. Put on one zero, their energies agreed within 0.13 meV per atom in nine of ten, but about one magnetic run in fifty ended in another state."}, "notes": ["A learned potential took the relaxation's first steps, and DFT finished it. No distortion of lower symmetry was looked for, except any that an order of spins or orbitals brings, so the crystal may be unstable against one.", "The hull is built from a list of measured and predicted phases of these elements, in the same method. Most of those were relaxed by a learned potential and then loosely by DFT, which in a few left the potential's cell as it was.", "The states at the Fermi level are averaged over about 0.1 eV.", "A label such as La1 counts that element's sites, in the structure's order.", "The formation energy is relative to double hcp La, graphite, N₂ molecules and Cl₂ molecules.", "Our list of phases has no other structure of this formula, so none was compared."], "structure": {"cell": {"a": 6.573, "b": 3.809, "c": 7.612, "beta": 106.83}, "sites": [["La", "2m", 0.273, 0, 0.8101], ["La", "2n", 0.2352, 0.5, 0.1923], ["C", "1a", 0, 0, 0], ["N", "1e", 0.5, 0.5, 0], ["Cl", "1f", 0, 0.5, 0.5], ["Cl", "1g", 0.5, 0, 0.5]], "relaxed_in": "r²SCAN", "before_relaxation": {"source": "a calculated one from the Alexandria database", "space_group": "P2/m", "cell": {"a": 6.576, "b": 3.805, "c": 7.635, "beta": 106.72}, "sites": [["La", "2m", 0.2731, 0, 0.8104], ["La", "2n", 0.2349, 0.5, 0.1917], ["C", "1a", 0, 0, 0], ["N", "1e", 0.5, 0.5, 0], ["Cl", "1f", 0, 0.5, 0.5], ["Cl", "1g", 0.5, 0, 0.5]]}}, "values": {"formation_energy_eV_per_atom": -1.572, "energy_above_hull_meV_per_atom": 0, "cohesive_energy_eV_per_atom": 5.41, "band_gap_eV": 0.0, "states_at_fermi_level_per_eV_per_atom": 0.32, "unenhanced_sommerfeld_coefficient_mJ_per_K2_per_mol_of_atoms": 0.76, "density_g_per_cm3": 5.94, "volume_Å3_per_atom": 22.8, "magnetic_order": "none", "dimensions_of_bonding": 3, "is_polar": false, "nearest_neighbours_Å": {"La–N": 2.58, "La–C": 2.61, "La–Cl": 3.13}, "neighbours": {"La1": "2 N at 2.59 Å, 1 C at 2.61 Å, 3 Cl (1 at 3.14 and 2 at 3.16 Å) and 9 La at 3.50 to 3.84 Å [LaN₂CCl₃ octahedron, angles 74 to 96°]", "La2": "1 N at 2.58 Å, 2 C at 2.62 Å, 3 Cl (2 at 3.13 and 1 at 3.16 Å) and 9 La at 3.55 to 3.84 Å [LaNC₂Cl₃ octahedron, angles 74 to 96°]", "C": "6 La (2 at 2.61 and 4 at 2.62 Å)", "N": "6 La (2 at 2.58 and 4 at 2.59 Å)", "Cl1": "6 La at 3.16 Å", "Cl2": "6 La (4 at 3.13 and 2 at 3.14 Å)"}, "lowest_mixture_of_other_formulas": [{"formula": "La6C2NCl3", "space_group": "C2/m", "share_of_atoms": 0.6, "formation_energy_eV_per_atom": -1.472, "structure_is_from": "Alexandria"}, {"formula": "La8CN3Cl4", "space_group": "R-3m", "share_of_atoms": 0.4, "formation_energy_eV_per_atom": -1.717, "structure_is_from": "Alexandria"}], "energy_above_that_mixture_meV_per_atom": -2}, "notes_on_the_results": {"notes": ["Through its 1 C, 2 N and 3 Cl, La1 shares edges with 12 La, and corners with 6 La (La–N/C/Cl–La 180°). Through its 2 C, 1 N and 3 Cl, La2 shares edges with 12 La, and corners with 6 La (La–N/C/Cl–La 180°).", "The relaxed crystal is itself among the listed phases, one from Alexandria.", "No lower state came from starting with parallel spins."]}, "run_times": {"relaxation_and_ground_state": ["The learned potential PET-MAD, first guess at the structure, which DFT may not use (8 atoms): 17 s on 4 vCPUs (AMD EPYC).", "r²SCAN single point, 4 runs (8 atoms): from 16 s (168 k-points, light settings) to 45 s (168 k-points, spin-polarised, light settings) on 4 vCPUs (Intel Xeon), summing to 2.0 min.", "r²SCAN single point (8 atoms, 480 k-points): 13 s on 16 vCPUs (Intel Xeon).", "r²SCAN relaxation, 2 runs (8 atoms): 13 s (210 k-points, 5 steps) and 22 s (480 k-points, 4 steps) on 16 vCPUs (Intel Xeon).", "r²SCAN single point with band energies (8 atoms, 240 k-points, bands at 338 k-points): 24 s on 16 vCPUs (Intel Xeon).", "Together these used 28 vCPU-minutes."]}}